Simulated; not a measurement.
{"formula": "ZrMnRuRh", "space_group": "F-43m", "property": "Bader charges", "method": {"name": "r²SCAN, with Bader's analysis of the density", "program": "our DFT code", "known_error": "In our tests on over 100 crystals, our DFT code's and VASP's mean charges of an element differed by 0.01 e in the median, and by about 0.3 e at most, in perchlorates, where our DFT code's match a calculation with all the electrons."}, "notes": ["A Bader charge is not an oxidation state: in a salt it's usually smaller, and in an alloy it also counts how the atoms share the space.", "Our own script averages the atoms' charges, and gives any maximum of the density on a bond between two like atoms of a non-metal or metalloid to those atoms.", "Electrons between the atoms, as in an electride, count as an atom's unless the density has a maximum there.", "The remaining notes are on the crystal's structure and ground state.", "r²SCAN can give a metal moments that are too large, or that the real one lacks, and can choose the wrong order."], "structure": {"cell": {"a": 6.307}, "sites": [["Zr", "4a", 0, 0, 0], ["Mn", "4b", 0.5, 0.5, 0.5], ["Ru", "4c", 0.25, 0.25, 0.25], ["Rh", "4d", 0.75, 0.75, 0.75]], "relaxed_in": "r²SCAN", "starting_structure": "a calculated one from the Alexandria database"}, "values": {"mean_charges_e": {"Zr": 1.62, "Mn": 0.65, "Ru": -1.09, "Rh": -1.19}, "mean_basin_volumes_Å3": {"Zr": 12.4, "Mn": 11.6, "Ru": 19.4, "Rh": 19.3}}, "ground_state": {"method": "r²SCAN", "program": "our DFT code", "energy_above_hull_meV_per_atom": 30, "magnetic_order": "ferromagnetic"}, "run_times": {"this_property": ["Our DFT code, r²SCAN single point with Bader charges (4 atoms, 16×16×16 k-mesh, spin-polarised): 61 s on 4 vCPUs (AMD EPYC)."]}}